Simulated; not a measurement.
{"material": "amorphous Al₀.₈Ca₀.₂O₀.₈₅N₀.₃₇ on 4H-SiC", "family": "amorphous insulators on GaN and silicon carbide", "design": {"channel": "4H-SiC", "host": "Al", "guest": "Ca", "share": 0.2, "nitrogen": 0.3}, "what": "one periodic stack of amorphous Al₀.₈Ca₀.₂O₀.₈₅N₀.₃₇ and 4H-SiC(0001), with two interfaces", "formula": "Al43Ca11C120H24N23O53Si120", "method": "Quenched from the melt with the learned potential PET-MAD, and partly relaxed in r²SCAN with the channel's inner planes held. The barriers use this stack's line-up, HSE06 edges for the channel, and dielectric-dependent PBE0 edges for the vibrating glass. The channel is two mirrored halves, whose backs are capped with hydrogen and face each other across a gap.", "check_against_measurements": {"summary": "Barriers for holes were compared with 18 photoemission values from three groups, mostly of simple oxides on GaN. A change of insulator within one group's values was 0.63 eV off, against 1.03 eV for predicting no change, but among the metal oxides alone it was hardly better than predicting no change. Barriers for electrons failed the same check (1.6 eV off, no better than no change), and oxynitrides, the interface's own dipole and the other properties are unchecked.", "properties": {"barrier for holes": {"bar": "missed, with an error in a change of 0.63 eV, where 0.5 was allowed and predicting no change gives 1.03", "least_change_taken_as_resolved": "0.65 eV"}}, "failed": {"barrier for electrons": "an error in a change of 1.63 eV, against a bar of 0.50 and 1.60 for predicting no change"}}, "known_limit": "Against 12 measured cases on GaN and SiC, ten of this method's conduction edges were within about 0.8 eV, as often high as low. MgO's was about 3 eV too low, and that of an oxide of Al and Ti 1.5 eV too high. So a change in the barrier for electrons between insulators was no better than predicting none.", "caveats": ["By our own rule, a cell is partly crystallised if its cations' strongest Bragg peak is over half a perfect crystal's. Glassy ones have 0.15 to 0.4 of it, and some lie between.", "The hybrid's gaps of these glasses can miss those of real films by about 2 eV either way. Silica's is 9.9 eV against a measured 8.9 (Afanas'ev and Stesmans, 2000), and MgO's barriers on GaN are 2.3 eV for holes and 0.1 for electrons, against a measured 1.2 and 2.8 (Supardan and colleagues, 2019)."], "against_photoemission": "This very pair wasn't compared. In the check's Al₂O₃ on 4H-SiC, the insulator's conduction edge over the channel's valence edge is 0.82 eV below one group's measured value, and the barrier for holes is 0.71 eV above one group's measured value. Nitrogen moves the valence edge, and this design may miss by another amount.", "quench_ps": 13.8, "partly_crystallised": false, "strongest_bragg_peak_of_the_cations": 0.24, "barriers_ev": {"electrons": 0.451, "holes": 1.416}, "r2scan_gap_at_one_k_point_ev": 2.803, "largest_force_left_ev_angstrom": 0.109, "structure_from_learned_potential": {"lattice_angstrom": [[9.228, 5.328, 0.0], [-9.228, 5.328, 0.0], [0.0, 0.0, 47.293]], "sites_fractional": [["Si", 0.9924, 0.5055, 0.5794], ["Si", 0.1654, 0.8337, 0.5799], ["Si", 0.9981, 0.9997, 0.5806], ["Si", 0.1616, 0.3354, 0.5778], ["Si", 0.3291, 0.6666, 0.579], ["Si", 0.3286, 0.1688, 0.5789], ["Si", 0.495, 0.5018, 0.5788], ["Si", 0.6662, 0.8349, 0.5797], ["Si", 0.4968, 0.0012, 0.5813], ["Si", 0.6618, 0.3341, 0.581], ["Si", 0.8294, 0.6688, 0.5778], ["Si", 0.8323, 0.1677, 0.5816], ["C", 0.1634, 0.6674, 0.5663], ["C", 0.3317, 0.0013, 0.5664], ["C", 0.1618, 0.1676, 0.5662], ["C", 0.3286, 0.5013, 0.5651], ["C", 0.4982, 0.8351, 0.5675], ["C", 0.4971, 0.334, 0.5659], ["C", 0.6637, 0.6689, 0.5657], ["C", 0.8321, 0.0019, 0.5668], ["C", 0.6646, 0.1667, 0.5682], ["C", 0.8264, 0.5003, 0.5657], ["C", 0.999, 0.8337, 0.5662], ["C", 0.9945, 0.3363, 0.5668], ["Si", 0.166, 0.6667, 0.5262], ["Si", 0.3334, 0.0003, 0.5264], ["Si", 0.1657, 0.1666, 0.5262], ["Si", 0.3325, 0.5001, 0.5257], ["Si", 0.4999, 0.834, 0.5267], ["Si", 0.4998, 0.3333, 0.5263], ["Si", 0.6663, 0.6671, 0.526], ["Si", 0.8332, 0.0005, 0.5267], ["Si", 0.6661, 0.1664, 0.5272], ["Si", 0.8317, 0.4997, 0.526], ["Si", 0.0001, 0.8336, 0.5263], ["Si", 0.9986, 0.3337, 0.5264], ["C", 0.1667, 0.5, 0.513], ["C", 0.3333, 0.8333, 0.513], ["C", 0.1667, 1.0, 0.513], ["C", 0.3333, 0.3333, 0.513], ["C", 0.5, 0.6667, 0.513], ["C", 0.5, 0.1667, 0.513], ["C", 0.6667, 0.5, 0.513], ["C", 0.8333, 0.8333, 0.513], ["C", 0.6667, 1.0, 0.513], ["C", 0.8333, 0.3333, 0.513], ["C", 0.0, 0.6667, 0.513], ["C", 0.0, 0.1667, 0.513], ["Si", 0.1667, 0.5, 0.473], ["Si", 0.3333, 0.8333, 0.473], ["Si", 0.1667, 1.0, 0.473], ["Si", 0.3333, 0.3333, 0.473], ["Si", 0.5, 0.6667, 0.473], ["Si", 0.5, 0.1667, 0.473], ["Si", 0.6667, 0.5, 0.473], ["Si", 0.8333, 0.8333, 0.473], ["Si", 0.6667, 1.0, 0.473], ["Si", 0.8333, 0.3333, 0.473], ["Si", 0.0, 0.6667, 0.473], ["Si", 0.0, 0.1667, 0.473], ["C", 0.1667, 0.6667, 0.4596], ["C", 0.3333, 0.0, 0.4596], ["C", 0.1667, 0.1667, 0.4596], ["C", 0.3333, 0.5, 0.4596], ["C", 0.5, 0.8333, 0.4596], ["C", 0.5, 0.3333, 0.4596], ["C", 0.6667, 0.6667, 0.4596], ["C", 0.8333, 0.0, 0.4596], ["C", 0.6667, 0.1667, 0.4596], ["C", 0.8333, 0.5, 0.4596], ["C", 0.0, 0.8333, 0.4596], ["C", 0.0, 0.3333, 0.4596], ["Si", 0.1667, 0.6667, 0.4197], ["Si", 0.3333, 0.0, 0.4197], ["Si", 0.1667, 0.1667, 0.4197], ["Si", 0.3333, 0.5, 0.4197], ["Si", 0.5, 0.8333, 0.4197], ["Si", 0.5, 0.3333, 0.4197], ["Si", 0.6667, 0.6667, 0.4197], ["Si", 0.8333, 0.0, 0.4197], ["Si", 0.6667, 0.1667, 0.4197], ["Si", 0.8333, 0.5, 0.4197], ["Si", 0.0, 0.8333, 0.4197], ["Si", 0.0, 0.3333, 0.4197], ["C", 1.0, 0.5, 0.4065], ["C", 0.1667, 0.8333, 0.4065], ["C", 0.0, 0.0, 0.4065], ["C", 0.1667, 0.3333, 0.4065], ["C", 0.3333, 0.6667, 0.4065], ["C", 0.3333, 0.1667, 0.4065], ["C", 0.5, 0.5, 0.4065], ["C", 0.6667, 0.8333, 0.4065], ["C", 0.5, 1.0, 0.4065], ["C", 0.6667, 0.3333, 0.4065], ["C", 0.8333, 0.6667, 0.4065], ["C", 0.8333, 0.1667, 0.4065], ["Si", 1.0, 0.5, 0.3665], ["Si", 0.1667, 0.8333, 0.3665], ["Si", 0.0, 0.0, 0.3665], ["Si", 0.1667, 0.3333, 0.3665], ["Si", 0.3333, 0.6667, 0.3665], ["Si", 0.3333, 0.1667, 0.3665], ["Si", 0.5, 0.5, 0.3665], ["Si", 0.6667, 0.8333, 0.3665], ["Si", 0.5, 1.0, 0.3665], ["Si", 0.6667, 0.3333, 0.3665], ["Si", 0.8333, 0.6667, 0.3665], ["Si", 0.8333, 0.1667, 0.3665], ["C", 0.1667, 0.6667, 0.3532], ["C", 0.3333, 0.0, 0.3532], ["C", 0.1667, 0.1667, 0.3532], ["C", 0.3333, 0.5, 0.3532], ["C", 0.5, 0.8333, 0.3532], ["C", 0.5, 0.3333, 0.3532], ["C", 0.6667, 0.6667, 0.3532], ["C", 0.8333, 0.0, 0.3532], ["C", 0.6667, 0.1667, 0.3532], ["C", 0.8333, 0.5, 0.3532], ["C", 0.0, 0.8333, 0.3532], ["C", 0.0, 0.3333, 0.3532], ["H", 0.1667, 0.6667, 0.3305], ["H", 0.3333, 0.0, 0.3305], ["H", 0.1667, 0.1667, 0.3305], ["H", 0.3333, 0.5, 0.3305], ["H", 0.5, 0.8333, 0.3305], ["H", 0.5, 0.3333, 0.3305], ["H", 0.6667, 0.6667, 0.3305], ["H", 0.8333, 0.0, 0.3305], ["H", 0.6667, 0.1667, 0.3305], ["H", 0.8333, 0.5, 0.3305], ["H", 0.0, 0.8333, 0.3305], ["H", 0.0, 0.3333, 0.3305], ["Si", 0.0018, 0.5032, 0.9976], ["Si", 0.1697, 0.8371, 0.0004], ["Si", 0.9999, 0.9992, 0.0002], ["Si", 0.167, 0.3316, 0.9985], ["Si", 0.3317, 0.6662, 0.0021], ["Si", 0.3361, 0.1702, 0.9975], ["Si", 0.5014, 0.5022, 0.0001], ["Si", 0.6692, 0.8366, 0.0018], ["Si", 0.5001, 0.9994, 0.0002], ["Si", 0.6653, 0.3312, 0.9998], ["Si", 0.8351, 0.6671, 0.0009], ["Si", 0.8364, 0.1694, 0.9985], ["C", 0.166, 0.6675, 0.0136], ["C", 0.3366, 0.0041, 0.0125], ["C", 0.1682, 0.167, 0.0123], ["C", 0.3319, 0.4988, 0.0133], ["C", 0.4994, 0.8338, 0.0137], ["C", 0.5014, 0.3351, 0.0133], ["C", 0.6684, 0.6685, 0.0134], ["C", 0.8353, 0.0035, 0.0136], ["C", 0.6679, 0.165, 0.0126], ["C", 0.8339, 0.4984, 0.0125], ["C", 0.0013, 0.8345, 0.0138], ["C", 0.0021, 0.3361, 0.0118], ["Si", 0.1658, 0.6662, 0.0533], ["Si", 0.3341, 0.0014, 0.0529], ["Si", 0.1674, 0.1671, 0.0526], ["Si", 0.3323, 0.4989, 0.0533], ["Si", 0.4997, 0.8338, 0.0537], ["Si", 0.5, 0.3334, 0.0529], ["Si", 0.667, 0.6666, 0.0534], ["Si", 0.8341, 0.0012, 0.0533], ["Si", 0.667, 0.1663, 0.053], ["Si", 0.8336, 0.4994, 0.0528], ["Si", 0.0003, 0.8338, 0.0534], ["Si", 0.0006, 0.3341, 0.0525], ["C", 0.1667, 0.5, 0.0664], ["C", 0.3333, 0.8333, 0.0664], ["C", 0.1667, 1.0, 0.0664], ["C", 0.3333, 0.3333, 0.0664], ["C", 0.5, 0.6667, 0.0664], ["C", 0.5, 0.1667, 0.0664], ["C", 0.6667, 0.5, 0.0664], ["C", 0.8333, 0.8333, 0.0664], ["C", 0.6667, 1.0, 0.0664], ["C", 0.8333, 0.3333, 0.0664], ["C", 0.0, 0.6667, 0.0664], ["C", 0.0, 0.1667, 0.0664], ["Si", 0.1667, 0.5, 0.1065], ["Si", 0.3333, 0.8333, 0.1065], ["Si", 0.1667, 1.0, 0.1065], ["Si", 0.3333, 0.3333, 0.1065], ["Si", 0.5, 0.6667, 0.1065], ["Si", 0.5, 0.1667, 0.1065], ["Si", 0.6667, 0.5, 0.1065], ["Si", 0.8333, 0.8333, 0.1065], ["Si", 0.6667, 1.0, 0.1065], ["Si", 0.8333, 0.3333, 0.1065], ["Si", 0.0, 0.6667, 0.1065], ["Si", 0.0, 0.1667, 0.1065], ["C", 0.1667, 0.6667, 0.1198], ["C", 0.3333, 0.0, 0.1198], ["C", 0.1667, 0.1667, 0.1198], ["C", 0.3333, 0.5, 0.1198], ["C", 0.5, 0.8333, 0.1198], ["C", 0.5, 0.3333, 0.1198], ["C", 0.6667, 0.6667, 0.1198], ["C", 0.8333, 0.0, 0.1198], ["C", 0.6667, 0.1667, 0.1198], ["C", 0.8333, 0.5, 0.1198], ["C", 0.0, 0.8333, 0.1198], ["C", 0.0, 0.3333, 0.1198], ["Si", 0.1667, 0.6667, 0.1597], ["Si", 0.3333, 0.0, 0.1597], ["Si", 0.1667, 0.1667, 0.1597], ["Si", 0.3333, 0.5, 0.1597], ["Si", 0.5, 0.8333, 0.1597], ["Si", 0.5, 0.3333, 0.1597], ["Si", 0.6667, 0.6667, 0.1597], ["Si", 0.8333, 0.0, 0.1597], ["Si", 0.6667, 0.1667, 0.1597], ["Si", 0.8333, 0.5, 0.1597], ["Si", 0.0, 0.8333, 0.1597], ["Si", 0.0, 0.3333, 0.1597], ["C", 1.0, 0.5, 0.1729], ["C", 0.1667, 0.8333, 0.1729], ["C", 0.0, 0.0, 0.1729], ["C", 0.1667, 0.3333, 0.1729], ["C", 0.3333, 0.6667, 0.1729], ["C", 0.3333, 0.1667, 0.1729], ["C", 0.5, 0.5, 0.1729], ["C", 0.6667, 0.8333, 0.1729], ["C", 0.5, 1.0, 0.1729], ["C", 0.6667, 0.3333, 0.1729], ["C", 0.8333, 0.6667, 0.1729], ["C", 0.8333, 0.1667, 0.1729], ["Si", 1.0, 0.5, 0.213], ["Si", 0.1667, 0.8333, 0.213], ["Si", 0.0, 0.0, 0.213], ["Si", 0.1667, 0.3333, 0.213], ["Si", 0.3333, 0.6667, 0.213], ["Si", 0.3333, 0.1667, 0.213], ["Si", 0.5, 0.5, 0.213], ["Si", 0.6667, 0.8333, 0.213], ["Si", 0.5, 1.0, 0.213], ["Si", 0.6667, 0.3333, 0.213], ["Si", 0.8333, 0.6667, 0.213], ["Si", 0.8333, 0.1667, 0.213], ["C", 0.1667, 0.6667, 0.2263], ["C", 0.3333, 0.0, 0.2263], ["C", 0.1667, 0.1667, 0.2263], ["C", 0.3333, 0.5, 0.2263], ["C", 0.5, 0.8333, 0.2263], ["C", 0.5, 0.3333, 0.2263], ["C", 0.6667, 0.6667, 0.2263], ["C", 0.8333, 0.0, 0.2263], ["C", 0.6667, 0.1667, 0.2263], ["C", 0.8333, 0.5, 0.2263], ["C", 0.0, 0.8333, 0.2263], ["C", 0.0, 0.3333, 0.2263], ["H", 0.1667, 0.6667, 0.2489], ["H", 0.3333, 0.0, 0.2489], ["H", 0.1667, 0.1667, 0.2489], ["H", 0.3333, 0.5, 0.2489], ["H", 0.5, 0.8333, 0.2489], ["H", 0.5, 0.3333, 0.2489], ["H", 0.6667, 0.6667, 0.2489], ["H", 0.8333, 0.0, 0.2489], ["H", 0.6667, 0.1667, 0.2489], ["H", 0.8333, 0.5, 0.2489], ["H", 0.0, 0.8333, 0.2489], ["H", 0.0, 0.3333, 0.2489], ["O", 0.8009, 0.7936, 0.6668], ["Al", 0.507, 0.8363, 0.8598], ["O", 0.733, 0.0743, 0.8071], ["N", 0.9585, 0.1263, 0.8509], ["Al", 0.5008, 0.8222, 0.9511], ["N", 0.3098, 0.9219, 0.7207], ["O", 0.287, 0.2632, 0.7068], ["O", 0.2014, 0.5674, 0.7855], ["O", 0.1587, 0.3444, 0.6135], ["Ca", 0.9922, 0.0262, 0.7052], ["O", 0.5265, 0.763, 0.9188], ["Al", 0.6623, 0.7357, 0.706], ["O", 0.3364, 0.6709, 0.9663], ["Al", 0.9087, 0.689, 0.8847], ["Al", 0.3255, 0.9983, 0.6297], ["O", 0.9161, 0.0576, 0.9151], ["Al", 0.551, 0.1494, 0.8748], ["Al", 0.4897, 0.3438, 0.6276], ["N", 0.5601, 0.2086, 0.9115], ["O", 0.4452, 0.7427, 0.8246], ["O", 0.8309, 0.4984, 0.8201], ["Al", 0.8718, 0.7221, 0.7574], ["Al", 0.8154, 0.5146, 0.6303], ["Al", 0.3245, 0.4974, 0.6293], ["O", 0.9804, 0.7447, 0.918], ["O", 0.257, 0.1897, 0.8254], ["Al", 0.8309, 0.8327, 0.6304], ["N", 0.1503, 0.0489, 0.7508], ["Al", 0.5229, 0.5191, 0.7828], ["O", 0.9737, 0.5257, 0.6134], ["O", 0.978, 0.3807, 0.6581], ["O", 0.3361, 0.8187, 0.6718], ["O", 0.8018, 0.3146, 0.7736], ["N", 0.3516, 0.1839, 0.9613], ["Al", 0.4971, 0.157, 0.9474], ["Al", 0.0147, 0.6954, 0.9502], ["N", 0.6596, 0.3481, 0.6176], ["O", 0.4912, 0.5021, 0.966], ["N", 0.4786, 0.4958, 0.6142], ["Ca", 0.0648, 0.3591, 0.6978], ["O", 0.9954, 0.6261, 0.8609], ["Al", 0.1934, 0.3949, 0.7878], ["O", 0.9859, 0.0008, 0.9656], ["N", 0.2492, 0.0332, 0.6637], ["N", 0.3171, 0.8508, 0.7784], ["O", 0.6975, 0.5408, 0.7709], ["Al", 0.557, 0.3738, 0.8959], ["O", 0.8458, 0.175, 0.6163], ["O", 0.6554, 0.3059, 0.9654], ["O", 0.5011, 0.4986, 0.8208], ["Al", 0.3563, 0.349, 0.9479], ["O", 0.6584, 0.8416, 0.9674], ["Ca", 0.531, 0.079, 0.7878], ["Al", 0.3905, 0.7386, 0.7891], ["Al", 0.3907, 0.5609, 0.837], ["N", 0.8751, 0.077, 0.7456], ["Al", 0.7228, 0.037, 0.7213], ["N", 0.3408, 0.4018, 0.7648], ["Ca", 0.8031, 0.8649, 0.8252], ["O", 0.4918, 0.2749, 0.8626], ["N", 0.9946, 0.9888, 0.6166], ["O", 0.4827, 0.9947, 0.6171], ["Ca", 0.7314, 0.2449, 0.6626], ["Al", 0.1504, 0.0978, 0.6391], ["O", 0.0736, 0.1767, 0.6616], ["N", 0.3257, 0.1658, 0.6156], ["O", 0.2316, 0.5278, 0.9143], ["Al", 0.729, 0.4066, 0.7912], ["O", 0.8492, 0.6716, 0.9664], ["O", 0.8236, 0.1584, 0.6939], ["Ca", 0.6493, 0.4329, 0.7219], ["Al", 0.1996, 0.9054, 0.7548], ["Al", 0.1123, 0.2194, 0.8285], ["Al", 0.3891, 0.7937, 0.708], ["Al", 0.1783, 0.6645, 0.7557], ["O", 0.3252, 0.6542, 0.614], ["N", 0.5881, 0.8567, 0.7035], ["N", 0.2698, 0.6207, 0.7277], ["O", 0.1827, 0.8389, 0.6146], ["O", 0.4975, 0.9893, 0.9633], ["N", 0.0362, 0.2131, 0.7915], ["Al", 0.4086, 0.5869, 0.9057], ["Al", 0.4396, 0.2989, 0.8287], ["O", 0.5367, 0.1963, 0.6942], ["O", 0.4656, 0.9732, 0.8619], ["N", 0.8254, 0.7327, 0.7196], ["N", 0.1687, 0.3304, 0.96], ["O", 0.8527, 0.1767, 0.9635], ["Ca", 0.8054, 0.8114, 0.9354], ["Al", 0.7882, 0.1236, 0.8428], ["O", 0.7914, 0.5166, 0.6676], ["O", 0.7423, 0.2498, 0.8587], ["O", 0.4437, 0.6434, 0.87], ["O", 0.434, 0.4274, 0.9122], ["Al", 0.3895, 0.4469, 0.6858], ["N", 0.5163, 0.5506, 0.7135], ["Al", 0.3036, 0.2321, 0.7455], ["O", 0.8271, 0.6742, 0.6139], ["Al", 0.3755, 0.1928, 0.6837], ["O", 0.4664, 0.2265, 0.7461], ["O", 0.2206, 0.422, 0.827], ["O", 0.6079, 0.0696, 0.7431], ["Al", 0.0029, 0.2577, 0.638], ["O", 0.6786, 0.834, 0.6147], ["O", 0.4559, 0.3532, 0.664], ["Al", 0.8744, 0.6902, 0.6844], ["Al", 0.8205, 0.456, 0.8564], ["Ca", 0.807, 0.3597, 0.9289], ["O", 0.8898, 0.8589, 0.7827], ["Ca", 0.1423, 0.6212, 0.6493], ["Al", 0.8867, 0.9998, 0.88], ["Ca", 0.5155, 0.8155, 0.6487], ["N", 0.2965, 0.5164, 0.6658], ["O", 0.0525, 0.7394, 0.6792], ["O", 0.699, 0.944, 0.8618], ["Al", 0.8532, 0.1798, 0.7771], ["Al", 0.2224, 0.8818, 0.686], ["Al", 0.1771, 0.51, 0.9486], ["Ca", 0.071, 0.6677, 0.8146], ["N", 0.7454, 0.503, 0.8877], ["Al", 0.9958, 0.0445, 0.7688], ["O", 0.5036, 0.6762, 0.7724], ["Al", 0.9887, 0.1477, 0.9476], ["Al", 0.3988, 0.5667, 0.7403], ["N", 0.0372, 0.7115, 0.7605], ["Al", 0.48, 0.0937, 0.7261], ["O", 0.5517, 0.2869, 0.8034], ["O", 0.1663, 0.8344, 0.9663], ["O", 0.8754, 0.831, 0.8728], ["N", 0.0164, 0.5222, 0.9603]]}, "structure_after_r2scan": {"lattice_angstrom": [[9.228, 5.328, 0.0], [-9.228, 5.328, 0.0], [0.0, 0.0, 47.293]], "sites_fractional": [["Si", 0.9943, 0.5043, 0.5794], ["Si", 0.1671, 0.8323, 0.5797], ["Si", 0.0013, 0.0003, 0.5799], ["Si", 0.1637, 0.3353, 0.5775], ["Si", 0.331, 0.6653, 0.5793], ["Si", 0.331, 0.1678, 0.5788], ["Si", 0.4974, 0.5009, 0.5791], ["Si", 0.6691, 0.8342, 0.58], ["Si", 0.4995, 0.0, 0.5812], ["Si", 0.6645, 0.3331, 0.5809], ["Si", 0.8318, 0.668, 0.5776], ["Si", 0.8342, 0.1667, 0.5812], ["C", 0.1654, 0.6662, 0.5664], ["C", 0.3336, 0.0003, 0.5664], ["C", 0.165, 0.1684, 0.5659], ["C", 0.331, 0.5008, 0.5652], ["C", 0.5002, 0.8338, 0.5678], ["C", 0.4992, 0.3334, 0.566], ["C", 0.6655, 0.668, 0.5658], ["C", 0.8337, 0.0012, 0.5667], ["C", 0.6665, 0.1658, 0.5681], ["C", 0.8287, 0.4996, 0.5656], ["C", 0.001, 0.8331, 0.566], ["C", 0.9964, 0.3357, 0.5668], ["Si", 0.1663, 0.6663, 0.5263], ["Si", 0.3338, 0.0001, 0.5265], ["Si", 0.1663, 0.1667, 0.5261], ["Si", 0.3329, 0.5001, 0.5258], ["Si", 0.5003, 0.8337, 0.5268], ["Si", 0.5002, 0.3332, 0.5263], ["Si", 0.6664, 0.6669, 0.5261], ["Si", 0.8333, 0.0002, 0.5266], ["Si", 0.6664, 0.1662, 0.5271], ["Si", 0.832, 0.4996, 0.526], ["Si", 0.0004, 0.8333, 0.5262], ["Si", 0.9989, 0.3337, 0.5264], ["C", 0.1667, 0.5, 0.513], ["C", 0.3333, 0.8333, 0.513], ["C", 0.1667, 1.0, 0.513], ["C", 0.3333, 0.3333, 0.513], ["C", 0.5, 0.6667, 0.513], ["C", 0.5, 0.1667, 0.513], ["C", 0.6667, 0.5, 0.513], ["C", 0.8333, 0.8333, 0.513], ["C", 0.6667, 1.0, 0.513], ["C", 0.8333, 0.3333, 0.513], ["C", 0.0, 0.6667, 0.513], ["C", 0.0, 0.1667, 0.513], ["Si", 0.1667, 0.5, 0.473], ["Si", 0.3333, 0.8333, 0.473], ["Si", 0.1667, 1.0, 0.473], ["Si", 0.3333, 0.3333, 0.473], ["Si", 0.5, 0.6667, 0.473], ["Si", 0.5, 0.1667, 0.473], ["Si", 0.6667, 0.5, 0.473], ["Si", 0.8333, 0.8333, 0.473], ["Si", 0.6667, 1.0, 0.473], ["Si", 0.8333, 0.3333, 0.473], ["Si", 0.0, 0.6667, 0.473], ["Si", 0.0, 0.1667, 0.473], ["C", 0.1667, 0.6667, 0.4596], ["C", 0.3333, 0.0, 0.4596], ["C", 0.1667, 0.1667, 0.4596], ["C", 0.3333, 0.5, 0.4596], ["C", 0.5, 0.8333, 0.4596], ["C", 0.5, 0.3333, 0.4596], ["C", 0.6667, 0.6667, 0.4596], ["C", 0.8333, 0.0, 0.4596], ["C", 0.6667, 0.1667, 0.4596], ["C", 0.8333, 0.5, 0.4596], ["C", 0.0, 0.8333, 0.4596], ["C", 0.0, 0.3333, 0.4596], ["Si", 0.1667, 0.6667, 0.4197], ["Si", 0.3333, 0.0, 0.4197], ["Si", 0.1667, 0.1667, 0.4197], ["Si", 0.3333, 0.5, 0.4197], ["Si", 0.5, 0.8333, 0.4197], ["Si", 0.5, 0.3333, 0.4197], ["Si", 0.6667, 0.6667, 0.4197], ["Si", 0.8333, 0.0, 0.4197], ["Si", 0.6667, 0.1667, 0.4197], ["Si", 0.8333, 0.5, 0.4197], ["Si", 0.0, 0.8333, 0.4197], ["Si", 0.0, 0.3333, 0.4197], ["C", 1.0, 0.5, 0.4065], ["C", 0.1667, 0.8333, 0.4065], ["C", 0.0, 0.0, 0.4065], ["C", 0.1667, 0.3333, 0.4065], ["C", 0.3333, 0.6667, 0.4065], ["C", 0.3333, 0.1667, 0.4065], ["C", 0.5, 0.5, 0.4065], ["C", 0.6667, 0.8333, 0.4065], ["C", 0.5, 1.0, 0.4065], ["C", 0.6667, 0.3333, 0.4065], ["C", 0.8333, 0.6667, 0.4065], ["C", 0.8333, 0.1667, 0.4065], ["Si", 1.0, 0.5, 0.3665], ["Si", 0.1667, 0.8333, 0.3665], ["Si", 0.0, 0.0, 0.3665], ["Si", 0.1667, 0.3333, 0.3665], ["Si", 0.3333, 0.6667, 0.3665], ["Si", 0.3333, 0.1667, 0.3665], ["Si", 0.5, 0.5, 0.3665], ["Si", 0.6667, 0.8333, 0.3665], ["Si", 0.5, 1.0, 0.3665], ["Si", 0.6667, 0.3333, 0.3665], ["Si", 0.8333, 0.6667, 0.3665], ["Si", 0.8333, 0.1667, 0.3665], ["C", 0.1667, 0.6667, 0.3532], ["C", 0.3333, 0.0, 0.3532], ["C", 0.1667, 0.1667, 0.3532], ["C", 0.3333, 0.5, 0.3532], ["C", 0.5, 0.8333, 0.3532], ["C", 0.5, 0.3333, 0.3532], ["C", 0.6667, 0.6667, 0.3532], ["C", 0.8333, 0.0, 0.3532], ["C", 0.6667, 0.1667, 0.3532], ["C", 0.8333, 0.5, 0.3532], ["C", 0.0, 0.8333, 0.3532], ["C", 0.0, 0.3333, 0.3532], ["H", 0.1667, 0.6667, 0.3305], ["H", 0.3333, 0.0, 0.3305], ["H", 0.1667, 0.1667, 0.3305], ["H", 0.3333, 0.5, 0.3305], ["H", 0.5, 0.8333, 0.3305], ["H", 0.5, 0.3333, 0.3305], ["H", 0.6667, 0.6667, 0.3305], ["H", 0.8333, 0.0, 0.3305], ["H", 0.6667, 0.1667, 0.3305], ["H", 0.8333, 0.5, 0.3305], ["H", 0.0, 0.8333, 0.3305], ["H", 0.0, 0.3333, 0.3305], ["Si", 0.0018, 0.5009, 0.9978], ["Si", 0.1692, 0.8348, 0.0004], ["Si", 0.9996, 0.997, 0.0005], ["Si", 0.1669, 0.3291, 0.9987], ["Si", 0.332, 0.6649, 0.002], ["Si", 0.3358, 0.1674, 0.9977], ["Si", 0.501, 0.5002, 0.0001], ["Si", 0.6688, 0.8343, 0.0016], ["Si", 0.5, 0.997, 0.0003], ["Si", 0.6649, 0.3293, 0.9998], ["Si", 0.8352, 0.6653, 0.0009], ["Si", 0.8362, 0.167, 0.9986], ["C", 0.1664, 0.6659, 0.0136], ["C", 0.3363, 0.0016, 0.0126], ["C", 0.1681, 0.1649, 0.0125], ["C", 0.3319, 0.4975, 0.0132], ["C", 0.4996, 0.832, 0.0137], ["C", 0.5012, 0.3334, 0.0133], ["C", 0.6683, 0.6667, 0.0132], ["C", 0.8346, 0.0012, 0.0136], ["C", 0.6679, 0.1633, 0.0126], ["C", 0.8336, 0.4966, 0.0125], ["C", 0.0012, 0.8329, 0.0139], ["C", 0.0019, 0.334, 0.0119], ["Si", 0.1659, 0.6659, 0.0533], ["Si", 0.334, 0.0008, 0.0529], ["Si", 0.1673, 0.1666, 0.0527], ["Si", 0.3322, 0.4986, 0.0532], ["Si", 0.4997, 0.8334, 0.0537], ["Si", 0.5001, 0.3332, 0.0529], ["Si", 0.667, 0.6663, 0.0533], ["Si", 0.8337, 0.0007, 0.0533], ["Si", 0.667, 0.1658, 0.0529], ["Si", 0.8335, 0.499, 0.0528], ["Si", 0.0003, 0.8335, 0.0534], ["Si", 0.0005, 0.3337, 0.0525], ["C", 0.1667, 0.5, 0.0664], ["C", 0.3333, 0.8333, 0.0664], ["C", 0.1667, 1.0, 0.0664], ["C", 0.3333, 0.3333, 0.0664], ["C", 0.5, 0.6667, 0.0664], ["C", 0.5, 0.1667, 0.0664], ["C", 0.6667, 0.5, 0.0664], ["C", 0.8333, 0.8333, 0.0664], ["C", 0.6667, 1.0, 0.0664], ["C", 0.8333, 0.3333, 0.0664], ["C", 0.0, 0.6667, 0.0664], ["C", 0.0, 0.1667, 0.0664], ["Si", 0.1667, 0.5, 0.1065], ["Si", 0.3333, 0.8333, 0.1065], ["Si", 0.1667, 1.0, 0.1065], ["Si", 0.3333, 0.3333, 0.1065], ["Si", 0.5, 0.6667, 0.1065], ["Si", 0.5, 0.1667, 0.1065], ["Si", 0.6667, 0.5, 0.1065], ["Si", 0.8333, 0.8333, 0.1065], ["Si", 0.6667, 1.0, 0.1065], ["Si", 0.8333, 0.3333, 0.1065], ["Si", 0.0, 0.6667, 0.1065], ["Si", 0.0, 0.1667, 0.1065], ["C", 0.1667, 0.6667, 0.1198], ["C", 0.3333, 0.0, 0.1198], ["C", 0.1667, 0.1667, 0.1198], ["C", 0.3333, 0.5, 0.1198], ["C", 0.5, 0.8333, 0.1198], ["C", 0.5, 0.3333, 0.1198], ["C", 0.6667, 0.6667, 0.1198], ["C", 0.8333, 0.0, 0.1198], ["C", 0.6667, 0.1667, 0.1198], ["C", 0.8333, 0.5, 0.1198], ["C", 0.0, 0.8333, 0.1198], ["C", 0.0, 0.3333, 0.1198], ["Si", 0.1667, 0.6667, 0.1597], ["Si", 0.3333, 0.0, 0.1597], ["Si", 0.1667, 0.1667, 0.1597], ["Si", 0.3333, 0.5, 0.1597], ["Si", 0.5, 0.8333, 0.1597], ["Si", 0.5, 0.3333, 0.1597], ["Si", 0.6667, 0.6667, 0.1597], ["Si", 0.8333, 0.0, 0.1597], ["Si", 0.6667, 0.1667, 0.1597], ["Si", 0.8333, 0.5, 0.1597], ["Si", 0.0, 0.8333, 0.1597], ["Si", 0.0, 0.3333, 0.1597], ["C", 1.0, 0.5, 0.1729], ["C", 0.1667, 0.8333, 0.1729], ["C", 0.0, 0.0, 0.1729], ["C", 0.1667, 0.3333, 0.1729], ["C", 0.3333, 0.6667, 0.1729], ["C", 0.3333, 0.1667, 0.1729], ["C", 0.5, 0.5, 0.1729], ["C", 0.6667, 0.8333, 0.1729], ["C", 0.5, 1.0, 0.1729], ["C", 0.6667, 0.3333, 0.1729], ["C", 0.8333, 0.6667, 0.1729], ["C", 0.8333, 0.1667, 0.1729], ["Si", 1.0, 0.5, 0.213], ["Si", 0.1667, 0.8333, 0.213], ["Si", 0.0, 0.0, 0.213], ["Si", 0.1667, 0.3333, 0.213], ["Si", 0.3333, 0.6667, 0.213], ["Si", 0.3333, 0.1667, 0.213], ["Si", 0.5, 0.5, 0.213], ["Si", 0.6667, 0.8333, 0.213], ["Si", 0.5, 1.0, 0.213], ["Si", 0.6667, 0.3333, 0.213], ["Si", 0.8333, 0.6667, 0.213], ["Si", 0.8333, 0.1667, 0.213], ["C", 0.1667, 0.6667, 0.2263], ["C", 0.3333, 0.0, 0.2263], ["C", 0.1667, 0.1667, 0.2263], ["C", 0.3333, 0.5, 0.2263], ["C", 0.5, 0.8333, 0.2263], ["C", 0.5, 0.3333, 0.2263], ["C", 0.6667, 0.6667, 0.2263], ["C", 0.8333, 0.0, 0.2263], ["C", 0.6667, 0.1667, 0.2263], ["C", 0.8333, 0.5, 0.2263], ["C", 0.0, 0.8333, 0.2263], ["C", 0.0, 0.3333, 0.2263], ["H", 0.1667, 0.6667, 0.2489], ["H", 0.3333, 0.0, 0.2489], ["H", 0.1667, 0.1667, 0.2489], ["H", 0.3333, 0.5, 0.2489], ["H", 0.5, 0.8333, 0.2489], ["H", 0.5, 0.3333, 0.2489], ["H", 0.6667, 0.6667, 0.2489], ["H", 0.8333, 0.0, 0.2489], ["H", 0.6667, 0.1667, 0.2489], ["H", 0.8333, 0.5, 0.2489], ["H", 0.0, 0.8333, 0.2489], ["H", 0.0, 0.3333, 0.2489], ["O", 0.8436, 0.8151, 0.666], ["Al", 0.5117, 0.824, 0.861], ["O", 0.7361, 0.0613, 0.8072], ["N", 0.9609, 0.1152, 0.8508], ["Al", 0.5007, 0.819, 0.9507], ["N", 0.3153, 0.9118, 0.7208], ["O", 0.2906, 0.2538, 0.7065], ["O", 0.2051, 0.5527, 0.7859], ["O", 0.161, 0.3448, 0.6132], ["Ca", 0.9731, 0.0182, 0.6998], ["O", 0.5237, 0.7594, 0.9182], ["Al", 0.6541, 0.7193, 0.7127], ["O", 0.3366, 0.6685, 0.9662], ["Al", 0.9095, 0.6794, 0.8848], ["Al", 0.3299, 0.995, 0.6292], ["O", 0.92, 0.053, 0.9151], ["Al", 0.553, 0.1377, 0.8753], ["Al", 0.4942, 0.3414, 0.6277], ["N", 0.5609, 0.2004, 0.9118], ["O", 0.4516, 0.7301, 0.825], ["O", 0.8342, 0.4834, 0.8201], ["Al", 0.8753, 0.7094, 0.7576], ["Al", 0.8177, 0.5131, 0.6303], ["Al", 0.3266, 0.4924, 0.6293], ["O", 0.9812, 0.7384, 0.9179], ["O", 0.2597, 0.1738, 0.826], ["Al", 0.8432, 0.8359, 0.6296], ["N", 0.1586, 0.0365, 0.7522], ["Al", 0.5249, 0.5029, 0.7826], ["O", 0.9754, 0.5228, 0.6135], ["O", 0.9815, 0.3743, 0.6582], ["O", 0.3408, 0.8089, 0.6723], ["O", 0.8082, 0.303, 0.7738], ["N", 0.3513, 0.1798, 0.9615], ["Al", 0.4961, 0.1523, 0.9475], ["Al", 0.0142, 0.6896, 0.9502], ["N", 0.663, 0.3458, 0.6175], ["O", 0.4888, 0.4978, 0.9659], ["N", 0.4822, 0.4934, 0.6146], ["Ca", 0.0829, 0.3628, 0.6968], ["O", 0.9963, 0.6158, 0.8609], ["Al", 0.1949, 0.3794, 0.7887], ["O", 0.9861, 0.9982, 0.9659], ["N", 0.253, 0.0251, 0.6633], ["N", 0.3214, 0.8348, 0.778], ["O", 0.7001, 0.5268, 0.7709], ["Al", 0.5587, 0.3644, 0.8959], ["O", 0.8481, 0.1732, 0.6162], ["O", 0.6543, 0.3024, 0.9655], ["O", 0.5037, 0.4834, 0.8206], ["Al", 0.356, 0.3437, 0.948], ["O", 0.6574, 0.8374, 0.9671], ["Ca", 0.5352, 0.0652, 0.7874], ["Al", 0.3938, 0.7236, 0.7898], ["Al", 0.3961, 0.5478, 0.8373], ["N", 0.8765, 0.0653, 0.7455], ["Al", 0.7245, 0.0263, 0.7214], ["N", 0.3399, 0.3849, 0.7654], ["Ca", 0.8098, 0.8602, 0.8251], ["O", 0.4955, 0.2639, 0.8625], ["N", 0.0023, 0.993, 0.6156], ["O", 0.4876, 0.9942, 0.6169], ["Ca", 0.7342, 0.2271, 0.6602], ["Al", 0.1567, 0.0943, 0.6387], ["O", 0.0841, 0.1779, 0.6607], ["N", 0.3303, 0.164, 0.6157], ["O", 0.2337, 0.5217, 0.9145], ["Al", 0.7326, 0.3932, 0.7911], ["O", 0.8502, 0.6691, 0.9665], ["O", 0.826, 0.1319, 0.6918], ["Ca", 0.6546, 0.4241, 0.7204], ["Al", 0.2044, 0.8919, 0.7548], ["Al", 0.1161, 0.2047, 0.8289], ["Al", 0.3873, 0.7792, 0.7088], ["Al", 0.1784, 0.6483, 0.7566], ["O", 0.3274, 0.6501, 0.6143], ["N", 0.5869, 0.8412, 0.7057], ["N", 0.2646, 0.6026, 0.7277], ["O", 0.1855, 0.8366, 0.6144], ["O", 0.4973, 0.9855, 0.9635], ["N", 0.0383, 0.1978, 0.7917], ["Al", 0.4107, 0.5792, 0.9061], ["Al", 0.4427, 0.2846, 0.8286], ["O", 0.541, 0.1834, 0.693], ["O", 0.4689, 0.9602, 0.8631], ["N", 0.8222, 0.7172, 0.72], ["N", 0.1687, 0.3265, 0.9602], ["O", 0.8533, 0.1734, 0.9635], ["Ca", 0.8116, 0.8107, 0.9358], ["Al", 0.7912, 0.1131, 0.843], ["O", 0.7939, 0.5189, 0.6672], ["O", 0.745, 0.2385, 0.859], ["O", 0.4477, 0.6306, 0.8703], ["O", 0.435, 0.4191, 0.9122], ["Al", 0.3948, 0.4384, 0.6859], ["N", 0.5119, 0.5335, 0.7155], ["Al", 0.3067, 0.219, 0.7452], ["O", 0.8313, 0.6732, 0.6136], ["Al", 0.3798, 0.1845, 0.6834], ["O", 0.4727, 0.2197, 0.7446], ["O", 0.2253, 0.4076, 0.8276], ["O", 0.6139, 0.0647, 0.7427], ["Al", 0.007, 0.2531, 0.6373], ["O", 0.6857, 0.8329, 0.6152], ["O", 0.4626, 0.3469, 0.6643], ["Al", 0.8825, 0.6912, 0.6845], ["Al", 0.8221, 0.445, 0.8567], ["Ca", 0.8077, 0.348, 0.93], ["O", 0.8909, 0.8462, 0.7822], ["Ca", 0.1445, 0.6173, 0.6489], ["Al", 0.8903, 0.9908, 0.8801], ["Ca", 0.5172, 0.7963, 0.6498], ["N", 0.3053, 0.5129, 0.6661], ["O", 0.0588, 0.7281, 0.6813], ["O", 0.7029, 0.9334, 0.8621], ["Al", 0.8573, 0.1666, 0.7772], ["Al", 0.228, 0.8746, 0.6861], ["Al", 0.1781, 0.5064, 0.9486], ["Ca", 0.0711, 0.6597, 0.8153], ["N", 0.7467, 0.4937, 0.8875], ["Al", 0.9996, 0.0317, 0.7678], ["O", 0.5036, 0.6596, 0.7722], ["Al", 0.9901, 0.1446, 0.9477], ["Al", 0.3901, 0.5463, 0.7414], ["N", 0.04, 0.6981, 0.7611], ["Al", 0.485, 0.0849, 0.7254], ["O", 0.5544, 0.2729, 0.803], ["O", 0.1642, 0.8298, 0.9664], ["O", 0.8789, 0.8224, 0.8726], ["N", 0.0167, 0.5177, 0.9604]]}, "definitions": "The barrier for holes is the channel's valence edge less the insulator's, and that for electrons is the insulator's conduction edge less the channel's. By our own rule, the glass's valence edge passes over one filled level for every 20 anions, which in oxides usually puts it 0.2 to 0.7 eV under the highest, and with nitrogen can put it further. Its conduction edge passes over up to as many empty levels that are spread over fewer than ten atoms.", "run_times": ["r²SCAN and HSE06 on the channel's crystal (8 atoms): 8 s on 16 vCPUs (Intel Xeon).", "melt, quench and vibrations of the glass with PET-MAD, 6 runs (122 atoms): 1,854 to 3,709 s each on 4 vCPUs (AMD EPYC).", "r²SCAN relaxation of the glass in the DFT code, 6 runs (122 atoms): 168 to 503 s each on 16 vCPUs (AMD EPYC, Intel Xeon).", "levels of the glass in the DFT code, once with HSE06 and twice with dielectric-dependent PBE0, 6 runs (122 atoms): 201 to 718 s each on 16 vCPUs (Intel Xeon).", "melt and quench of the insulator on the channel with PET-MAD, 10 runs (298 atoms): 1,309 to 1,564 s each on 16 vCPUs (AMD EPYC).", "r²SCAN relaxation of the stack in the DFT code, 10 runs (394 atoms): 174 to 1,010 s each on 16 vCPUs (AMD EPYC, Intel Xeon)."]}